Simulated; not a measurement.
{"formula": "Ag1.5Cu0.5CdGeS4", "space_group": "Pmn2_1", "property": "random alloy", "of": {"alloy": "(Ag1-xCux)2CdGeS4", "x": 0.25}, "method": {"name": "r²SCAN on a special quasirandom cell of 96 atoms, at 0 K and without the entropy of mixing; the gap is HSE06's without spin–orbit coupling, self-consistent on one k-point, plus what a dense mesh adds in the end members, and with degenerate band edges averaged", "program": "The DFT code, and icet 4.0 for the arrangement", "known_error": "In our tests on 80 compounds of Cu or Ag, HSE06 missed the measured gap by 0.35 eV on average, and was usually too narrow; in 15 alloys, mostly of tetrahedral semiconductors, its bowing was 0.2 eV off on average."}, "notes": ["The distances are means over each shared site's 4 nearest atoms.", "The formation energy is relative to fcc Ag, fcc Cu, hcp Cd, diamond Ge and orthorhombic S₈.", "Our list of phases has no other structure of this formula, so none was compared."], "values": {"band_gap_eV": 1.65, "band_gap_with_spin_orbit_eV": 1.64, "gap_type": "direct", "valence_top_at": "Γ", "conduction_bottom_at": "Γ", "bowing_at_this_x_eV": 0.48, "end_members_gaps_in_this_structure_eV": {"Ag2CdGeS4": 1.76, "Cu2CdGeS4": 1.68}, "mixing_energy_meV_per_atom": 6.9, "interaction_parameter_eV_per_shared_site": 0.148, "formation_energy_eV_per_atom": -0.457, "density_g_per_cm3": 4.76, "volume_Å3_per_atom": 22.12, "volume_above_vegards_law_percent": -0.2, "mean_nearest_neighbour_distances_Å": {"Ag–S": 2.54, "Cu–S": 2.33}}, "structure": {"cell": {"a": 7.805, "b": 6.911, "c": 6.562}, "sites": [[{"Ag": 0.75, "Cu": 0.25}, "4b", 0.2451, 0.1736, 0], ["Cd", "2a", 0, 0.3532, 0.485], ["Ge", "2a", 0, 0.6742, 0.9869], ["S", "2a", 0, 0.3699, 0.8746], ["S", "2a", 0, 0.687, 0.3267], ["S", "4b", 0.2309, 0.8338, 0.8733]], "relaxed_in": "r²SCAN", "starting_structure": "one between the relaxed Ag2CdGeS4 and Cu2CdGeS4, both begun in the structure of Ag2CdGeS4, which is a calculated one from the Materials Project"}, "ground_state": {"method": "r²SCAN", "program": "dft", "energy_above_hull_meV_per_atom": 9}, "notes_on_the_results": {"notes": ["The structure is the supercell's average, in Ag2CdGeS4's symmetry, and the atoms lie up to 0.26 Å from its sites. A learned potential took the relaxation's first steps, and DFT finished it."]}, "run_times": {"this_property": ["r²SCAN single point, 9 runs (16 atoms): from 41 s (120 k-points) to 2.1 min (36 k-points, spin-polarised) on 4 vCPUs, summing to 9.0 min.", "r²SCAN relaxation, 3 runs: from 24 s (16 atoms, 36 k-points, 6 steps) to 25 min (96 atoms, 2×2×2 k-mesh, 5 steps) on 16 vCPUs, summing to 27 min.", "r²SCAN relaxation, 2 runs (16 atoms): 67 s (36 k-points, 2 steps) and 3.6 min (3×3×3 k-mesh, 7 steps) on 4 vCPUs (Intel Xeon).", "r²SCAN single point with band energies, 3 runs: from 21 s (16 atoms, 36 k-points, bands at 66 k-points) to 95 s (96 atoms, 1 k-point, bands at 1 k-point) on 16 vCPUs, summing to 2.7 min.", "r²SCAN single point with band energies, 4 runs (16 atoms): from 19 s (36 k-points, bands at 4 k-points) to 55 s (72 k-points, bands at 4 k-points) on 4 vCPUs, summing to 1.9 min.", "The learned potential PET-MAD, first guess at the structure, which DFT may not use (16 atoms): 17 s on 4 vCPUs (AMD EPYC).", "The learned potential PET-MAD, relaxations of the shaken end members, with the choice of their supercell (96 atoms): 74 s on 4 vCPUs (AMD EPYC).", "HSE06 single point with band energies, 4 runs (16 atoms, bands at 1 k-point): from 2.8 min (6 k-points) to 3.1 min (54 k-points) on 16 vCPUs (Intel Xeon), summing to 12 min.", "icet and the learned potential PET-MAD, search for a special quasirandom structure, and its relaxation to start DFT from (96 atoms): 3.9 min on 4 vCPUs (AMD EPYC).", "r²SCAN+SOC single point with band energies, 2 runs (16 atoms, 6 k-points, bands at 1 k-point): 2.6 min each on 4 vCPUs (Intel Xeon).", "HSE06 single point with unfolded bands (96 atoms, 1 k-point, bands at 1 k-point): 18 min on 32 vCPUs (AMD EPYC).", "Together these used 22 vCPU-hours.", "Its runs, timed or not, include those on its pure end members."]}}